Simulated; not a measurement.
{"formula": "NaZnSbS3", "space_group": "P2_1/m", "property": "relaxed structure and formation energy", "method": {"name": "r²SCAN+rVV10", "program": "dft"}, "notes": ["A learned potential took the relaxation's first steps, and DFT finished it. No distortion of lower symmetry was looked for, except any that an order of spins or orbitals brings, so the crystal may be unstable against one.", "The values with spin–orbit coupling rest on a further run, with no atom moved. All the others leave it out.", "The hull is built from a list of measured and predicted phases of these elements, in the same method. Most of those were relaxed by a learned potential and then loosely by DFT, which in a few left the potential's cell as it was.", "A label such as S1 counts that element's sites, in the structure's order.", "The formation energy is relative to bcc Na, hcp Zn, rhombohedral Sb and orthorhombic S₈.", "Our list of phases has no other structure of this formula, so none was compared.", "The gap in r²SCAN+rVV10 is typically 20 to 30% too narrow, by our tests."], "values": {"formation_energy_eV_per_atom": -0.769, "energy_above_hull_meV_per_atom": 97, "cohesive_energy_eV_per_atom": 3.24, "band_gap_eV": 1.86, "gap_is_direct": false, "least_direct_gap_eV": 2.11, "density_g_per_cm3": 3.31, "volume_Å3_per_atom": 25.58, "magnetic_order": "none", "formation_energy_with_spin_orbit_eV_per_atom": -0.765, "band_gap_with_spin_orbit_eV": 1.82, "least_direct_gap_with_spin_orbit_eV": 2.07, "dimensions_of_bonding": 3, "is_polar": false, "nearest_neighbours_Å": {"Zn–S": 2.31, "Sb–S": 2.43, "Na–S": 2.8}, "neighbours": {"Na": "5 S (1 at 2.80, 2 at 2.81 and 2 at 2.86 Å) [distorted NaS₅ square pyramid]", "Zn": "4 S (1 at 2.31, 1 at 2.36 and 2 at 2.38 Å) [ZnS₄ tetrahedron, angles 101 to 120°]", "Sb": "5 S (1 at 2.43, 2 at 2.65 and 2 at 2.91 Å)", "S1": "3 Zn (1 at 2.36 and 2 at 2.38 Å) and 2 Na at 2.81 Å", "S2": "3 Sb (1 at 2.43 and 2 at 2.91 Å) and 2 Na at 2.86 Å", "S3": "1 Zn at 2.31 Å, 2 Sb at 2.65 Å and 1 Na at 2.80 Å"}, "shortest_distances_of_other_pairs_Å": {"Zn–Zn": 3.02, "Na–Zn": 3.44, "Zn–Sb": 3.67, "Na–Na": 3.85, "Sb–Sb": 3.85, "Na–Sb": 3.97}, "lowest_mixture_of_other_formulas": [{"formula": "NaSbS2", "space_group": "C2/c", "share_of_atoms": 0.667, "formation_energy_eV_per_atom": -0.813, "structure_is_from": "the Materials Project"}, {"formula": "ZnS", "space_group": "F-43m", "share_of_atoms": 0.333, "formation_energy_eV_per_atom": -0.973, "structure_is_from": "the Materials Project"}], "energy_above_that_mixture_meV_per_atom": 97}, "structure": {"cell": {"a": 7.812, "b": 3.847, "c": 10.318, "beta": 98.09}, "sites": [["Na", "2e", 0.2537, 0.25, 0.2503], ["Zn", "2e", 0.6098, 0.25, 0.0888], ["Sb", "2e", 0.1487, 0.25, 0.6431], ["S", "2e", 0.5452, 0.25, 0.8582], ["S", "2e", 0.8396, 0.25, 0.5666], ["S", "2e", 0.8936, 0.25, 0.1874]], "relaxed_in": "r²SCAN+rVV10", "before_relaxation": {"source": "a calculated one from the Alexandria database", "space_group": "P2_1/m", "cell": {"a": 8.029, "b": 3.899, "c": 10.452, "beta": 98.2}, "sites": [["Na", "2e", 0.2419, 0.25, 0.2428], ["Zn", "2e", 0.6048, 0.25, 0.0909], ["Sb", "2e", 0.1506, 0.25, 0.6382], ["S", "2e", 0.5494, 0.25, 0.8598], ["S", "2e", 0.8451, 0.25, 0.5701], ["S", "2e", 0.8835, 0.25, 0.1927]]}}, "notes_on_the_results": {"notes": ["Through its 5 S, Na shares edges with 2 Na, 1 Zn and 3 Sb, and corners with 5 Zn and 2 Sb. Through its 4 S, Zn shares edges with 1 Na and 2 Zn, and corners with 5 Na, 2 Zn (Zn–S–Zn 108°) and 2 Sb. Through its 5 S, Sb shares edges with 3 Na and 4 Sb, and corners with 2 Na and 2 Zn.", "The strongest bonds, judged by their lengths, form a three-dimensional network, which would be layers without the Sb–S bonds of 2.91 Å or more.", "No moments survive from a start with parallel spins.", "The band gap is indirect, from a point near k = (0, 0.14, 0.5) to the zone-boundary point k = (0.5, 0, −0.5). The least direct gap lies at a point near k = (0.45, 0, −0.39). Here k is in the reciprocal axes of the conventional cell."], "on_the_method": {"known_error": "On compounds with a large volume per atom in our tests, it missed measured formation enthalpies by 0.06 eV per atom and volumes by 1.7% on average. Its competing phases and elements may have used any of our builds. Put on one zero, their energies agreed within 0.13 meV per atom in nine of ten, but about one magnetic run in fifty ended in another state."}}, "run_times": {"relaxation_and_ground_state": ["The learned potential PET-MAD, first guess at the structure, which DFT may not use (12 atoms): 14 s on 4 vCPUs (AMD EPYC).", "r²SCAN+rVV10 single point, 2 runs (12 atoms): 9 s (24 k-points) and 15 s (30 k-points, spin-polarised) on 4 vCPUs (Intel Xeon).", "r²SCAN+rVV10 relaxation, 2 runs (12 atoms): 10 s (120 k-points, 2 steps) and 19 s (30 k-points, 9 steps) on 16 vCPUs (Intel Xeon).", "r²SCAN+rVV10 single point with band energies, 2 runs (12 atoms, 30 k-points): 4 s (bands at 40 k-points) and 14 s (bands at 87 k-points) on 16 vCPUs.", "r²SCAN+rVV10 single point with band energies (12 atoms, 30 k-points, bands at 10 k-points): 11 s on 4 vCPUs (Intel Xeon).", "r²SCAN+rVV10+SOC single point with band energies (12 atoms, 24 k-points, bands at 15 k-points): 10 s on 16 vCPUs (Intel Xeon).", "Together these used 18 vCPU-minutes."]}}